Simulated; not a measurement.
{"formula": "V4AlC2S", "space_group": "P-6m2", "property": "magnetic ground state among collinear orders", "method": {"name": "r²SCAN", "program": "dft", "known_error": "On metals of V to Ni other than oxides and halides in our tests, it told rightly whether a magnet has a net moment or is an antiferromagnet in 82 of 96, made strong magnets' net moments 14% too large on average, and gave moments to 13 of 22 that have no magnetic order. Its competing phases and elements may have used any of our builds. Put on one zero, their energies agreed within 0.13 meV per atom in nine of ten, but about one magnetic run in fifty ended in another state."}, "values": {"magnetic_order": "none", "kind_of_order_is_decided_in_this_method": true, "net_moment_μB_per_formula_unit": 0.0}, "structure": {"cell": {"a": 3, "c": 11.855}, "sites": [["V", "2g", 0, 0, 0.3612], ["V", "2h", "1/3", "2/3", 0.1807], ["Al", "1a", 0, 0, 0], ["C", "2i", "2/3", "1/3", 0.2668], ["S", "1d", "1/3", "2/3", 0.5]], "relaxed_in": "r²SCAN", "starting_structure": "a calculated one from the Open Quantum Materials Database"}, "ground_state": {"method": "r²SCAN", "program": "dft", "energy_above_hull_meV_per_atom": 94}, "notes_on_the_results": {"notes": ["Weak moments appear on a coarse mesh of k-points, but not on the finest."]}}